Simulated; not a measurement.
{"formula": "Ta4Nb5In", "space_group": "P4/mmm", "property": "surface energy and work function", "of": {"face": "(1 0 0)", "terminations": ["Ta4In, with 5 Nb at 1.68 Å beneath it as cut", "5 Nb, with Ta4In at 1.68 Å beneath it as cut"]}, "method": {"name": "r²SCAN on a slab", "program": "dft", "known_error": "In our r²SCAN tests, work functions were 0.2 eV too low on average and up to 0.7 (37 faces of 16 crystals), and five elements' mean surface energies within 21% of measurement; compounds' are untested."}, "notes": ["The surface stress is rough: in our test on one face of a metal, it went from 0.8 to 1.9 N/m with the mesh and the thickness.", "The slab's two sides differ, so its energy and stress are their means, and any pair of numbers is in the order of the terminations.", "The slab is bare and stoichiometric. A learned potential (PET-OMat) chose its cut and starting positions, from which r²SCAN relaxed it, with its middle held. A reconstruction may have been missed, and no other thickness was tried.", "The values leave out spin–orbit coupling."], "structure": {"cell": {"a": 3.356, "c": 16.293}, "sites": [["Ta", "2g", 0, 0, 0.0984], ["Ta", "2g", 0, 0, 0.2995], ["Nb", "1c", 0.5, 0.5, 0], ["Nb", "2h", 0.5, 0.5, 0.2015], ["Nb", "2h", 0.5, 0.5, 0.393], ["In", "1b", 0, 0, 0.5]], "relaxed_in": "r²SCAN", "starting_structure": "a calculated one from the Alexandria database", "slab": {"atoms": 40, "thickness_A": 13.4, "surface_cell": {"a": 3.36, "b": 16.29, "gamma": 90.0}}}, "values": {"mean_surface_energy_J_per_m2": 2.44, "work_function_eV": [3.54, 3.77], "mean_tensile_surface_stress_averaged_over_directions_N_per_m": 1.4, "outer_atoms_move_out_from_slab_middle_A": [{"Ta": -0.28, "In": 0.16}, {"Nb": {"least": -0.27, "greatest": 0.02}}]}, "ground_state": {"method": "r²SCAN", "program": "dft", "energy_above_hull_meV_per_atom": 37, "magnetic_order": "none"}, "notes_on_the_results": {"notes": ["The cut breaks 29.3 Ta–Nb (2.82 to 2.91 Å), 9.1 Nb–Nb (3.36 Å), 7.3 Nb–In (2.94 Å), 7.3 Ta–Ta (3.36 Å) and 1.8 In–In (3.36 Å) bonds per nm², for the two new faces together."]}, "run_times": {"this_property": ["The learned potential PET-OMat, first guess at the structure, which DFT may not use (10 atoms): 9 s on 4 vCPUs (AMD EPYC).", "The learned potential PET-OMat, screening and relaxations of candidate slabs, 3 runs (at most 112 atoms): from 29 s (1 face) to 3.2 min (15 faces) on 16 vCPUs (AMD EPYC), summing to 4.5 min.", "r²SCAN relaxation in a fixed cell, 3 runs (cell with vacuum): from 18 s (10 atoms, 121 k-points, 4 steps) to 2.9 min (40 atoms, 33 k-points, 9 steps) on 16 vCPUs (Intel Xeon), summing to 5.0 min.", "r²SCAN single point (10 atoms, 289 k-points, cell with vacuum): 46 s on 4 vCPUs (Intel Xeon).", "r²SCAN single point, 5 runs: from 17 s (10 atoms, 1,156 k-points) to 2.3 min (40 atoms, 68 k-points, cell with vacuum) on 16 vCPUs (Intel Xeon), summing to 5.3 min.", "Together these used 4.0 vCPU-hours.", "These runs were for 3 cuts of its faces together."]}}